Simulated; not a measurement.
{"formula": "LaIrCN", "space_group": "P4/nmm", "property": "electric field gradients and quadrupole couplings", "method": {"name": "r²SCAN", "program": "dft", "known_error": "These runs use's own PAW data, which differ from the ground state's."}, "notes": ["The gradients are for atoms at rest. Vzz is the tensor's principal value of largest size. A coupling is the size of eQVzz/h, for the isotope's tabulated quadrupole moment Q (Stone, IAEA, INDC(NDS)-0833, 2021).", "Spin–orbit coupling is left out, which can move the gradients at and beside Ir. In our tests it moved some heavy elements' by next to nothing, and Bi's in Bi₂Se₃ by over half."], "caution": "Some of these results are doubtful; see the notes after them.", "structure": {"origin_choice": 2, "cell": {"a": 3.811, "c": 7.603}, "sites": [["La", "2c", 0.25, 0.25, 0.3279], ["Ir", "2a", 0.75, 0.25, 0], ["C", "2c", 0.25, 0.25, 0.8459], ["N", "2c", 0.25, 0.25, 0.6647]], "relaxed_in": "r²SCAN", "starting_structure": "a guess, made by putting other elements into a known structure and scaling its cell"}, "values": {"sites": {"La": {"Vzz_1e21_V_per_m2": -8.62, "asymmetry": 0.0, "isotope": "139La", "quadrupole_coupling_size_MHz": 42.9, "highest_NQR_line_MHz": 9.2}, "Ir": {"Vzz_1e21_V_per_m2": 12.9, "asymmetry": 0.0, "Vzz_axis": "along c", "isotope": "191Ir", "quadrupole_coupling_size_MHz": 255, "highest_NQR_line_MHz": 128}, "C": {"Vzz_1e21_V_per_m2": -1.76, "asymmetry": 0.0}, "N": {"Vzz_1e21_V_per_m2": 1.9, "asymmetry": 0.0, "isotope": "14N", "quadrupole_coupling_size_MHz": 0.938, "highest_NQR_line_MHz": 0.704}}}, "ground_state": {"method": "r²SCAN", "program": "dft", "energy_above_hull_meV_per_atom": 192, "magnetic_order": "none"}, "notes_on_the_results": {"notes": ["By Löwdin's projections in the DFT code, Ir's d orbitals hold 7.85 electrons, and dxy + dx²−y² − (dxz + dyz)/2 − dz² is −0.19, with z along the axis of Vzz. These counts move charge from anions to cations, so they compare only between sites with like neighbours, and to about 0.03 electron. A positive imbalance makes Vzz more positive, but uneven p orbitals, which aren't counted, often outweigh it.", "The gradient at Ir is less sure than the known error says.", "At La, C and N, a coarser mesh of k-points may change the gradient by up to a quarter, or by 0.04 × 10²¹ V/m² where it is small."]}, "run_times": {"this_property": ["r²SCAN single point with electric field gradients (8 atoms, 3,584 k-points): 93 s on 4 vCPUs (Intel Xeon).", "r²SCAN single point with electric field gradients on a coarser k-mesh as a check (8 atoms, 1,690 k-points): 16 s on 4 vCPUs (Intel Xeon).", "r²SCAN single point (8 atoms, 810 k-points): 14 s on 4 vCPUs (AMD EPYC).", "Together these used 8.2 vCPU-minutes."]}}